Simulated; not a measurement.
{"step": "CH2CO* + O* → CHCO* + OH*", "face": "Rh(111)", "about": "Part of a network of reactions for the thermal atomic layer deposition of Rh on itself. The slab was cut from the crystal at rev-vdW-DF2's lattice (a = 3.811 Å), and is 6.6 Å thick, with its lowest 50% of atoms held. In rev-vdW-DF2's tests of this slab with Cl, CO and an adatom, a finer k-mesh than the energies' moved an energy of adsorption by up to 0.01 eV (0.6%), a wider cell (where the site was the same) by 0.04 eV (2.1%), and more held layers by 0.06 eV (3.0%), where the percentages are of those energies' mean size. The clean slab has no moment in rev-vdW-DF2, but r²SCAN+rVV10 has a magnetic state that is 3 meV an atom lower, which isn't used.", "method": "Plane-wave PAW DFT in our DFT code. rev-vdW-DF2 made the structures and vibrations, from starts that learned potentials proposed, and r²SCAN+rVV10, optB88-vdW and RPBE are single points on those structures. optB88-vdW is close kin to rev-vdW-DF2, so their agreement shows little, and RPBE has no dispersion, so it binds large fragments too weakly. A star marks what is adsorbed. Each fragment is alone in its cell on a clean face, where a film that grows is crowded and rough. Energies are electronic, with no zero-point energy unless they say so. The slab is Rh64, with its lowest 32 atoms held, in a cell of 1.01 nm² by 22.5 Å, with a dipole correction. Its k-mesh is 2×2 shifted for structures and 3×3 shifted for energies, which are extrapolated from a Gaussian smearing of 0.2 eV. Each energy had a search for lower electronic states. rev-vdW-DF2's also tested for a magnet, and the other methods have spin only where it found one. Wavenumbers are with the slab held still, so by the reduced mass the stretch of a bond to one of its atoms is too low, by up to about half where that atom is much the lighter. Reactants and products are each at their lowest found, and apart, from runs that aren't among those timed here. Atoms count as bonded within 1.22 times the sum of their covalent radii plus 0.1 Å, and hollows of different stacking aren't told apart.", "search": "The learned potential PET-MAD began 18 scans and 40 guesses with the bonds half made, and refined the lowest, which it also tried at 24 other places. Another learned potential climbed from 32 copies of the lowest tops. DFT tried 4 of the lowest paths, and a lower one may exist. Moves between sites and conformers are taken to be faster than the step. One calculator jumped between all these structures, which is the likely cause of any warning on its trajectory's energy.", "known_errors": ["Against 15 barriers of small molecules on Ru, Rh, Ir and NiAl, derived from measurements (three are those of functionals that match molecular beams, one of them RPBE), the mean absolute error was 0.41 eV (46% of the mean size) in rev-vdW-DF2, 0.50 (55%) in r²SCAN+rVV10, 0.35 (39%) in optB88-vdW and 0.16 (18%) in RPBE. On average rev-vdW-DF2 put the 7 from the gas 0.56 eV (77%) too low, the 5 splittings on the surface 0.29 eV (31%) too low and the 3 recombinations 0.28 eV (22%) too high. In rev-vdW-DF2, 29 differences between them of over 0.2 eV (0.87 on average) were 58% off, and 86% had the right sign. So rev-vdW-DF2 missed our pass mark (0.2 eV and 25%, with differences under 50% off and 85% right in sign). RPBE met it. Trends between faces are barely tested. No measured case had a halogen, a precursor or a large ligand, or was on Mo or a silicide.", "A random 162 steps were searched again on PET-MAD alone, about three times as hard and from another seed. In rev-vdW-DF2 its top was over 0.1 eV lower (about 14% of a typical barrier) in 24, and that much higher in 11. Only 10 of the lower ones were converged saddles that lead to the products, and those were at most 0.5 eV lower.", "As a test of the program alone, VASP made r²SCAN+rVV10 single points on the same structures for 1099 steps of smaller fragments without spin. Its barriers differed from our DFT code's by a mean 0.004 eV (0.6% of their mean size), and by at most 0.03."], "outcome": "The top is a saddle that was converged on DFT's forces, with a negative curvature along its mode. DFT relaxations from its two sides gave the structures before and after it. Those could stop at 0.05 eV/Å, so either may be a shelf and no true minimum.", "top_above_the_reactants_eV": {"rev-vdW-DF2": 1.38, "r²SCAN+rVV10": 1.51, "optB88-vdW": 1.45, "RPBE": 1.32, "range": "0.19 eV, 13% of their mean size (0.13 eV without RPBE)"}, "reaction_energy_eV": {"rev-vdW-DF2": 0.12, "r²SCAN+rVV10": 0.15, "optB88-vdW": 0.14, "RPBE": 0.04, "range": "0.11 eV, 98% of their mean size (0.03 eV without RPBE)", "signs": "agree"}, "rates": {"about": "By transition-state theory, at kT/h over the highest in free energy of the top and the two sides, with no tunnelling, diffusion or count of equivalent paths. Where two fragments meet, a constant is per site, and is to be multiplied by both coverages. The adsorbate's atoms vibrate harmonically on a rigid slab, with imaginary modes and those under 50 cm⁻¹ raised to that, which understates the entropy of what is loosely bound.", "°C": [200, 300, 400], "forward": {"rev-vdW-DF2_zero_point_change_to_the_top_eV": -0.17, "rev-vdW-DF2_prefactor_over_the_top_at_300_°C_per_s": "2.9e+13", "log10_rate_constant_per_s": {"rev-vdW-DF2": [0.5, 2.8, 4.5], "r²SCAN+rVV10": [-0.9, 1.7, 3.5], "optB88-vdW": [-0.2, 2.3, 4.0], "RPBE": [1.1, 3.4, 4.9], "range": [2.0, 1.7, 1.4], "range_without_RPBE": [1.4, 1.1, 1.0]}}, "backward": {"rev-vdW-DF2_zero_point_change_to_the_top_eV": -0.13, "rev-vdW-DF2_prefactor_over_the_top_at_300_°C_per_s": "3.7e+12", "log10_rate_constant_per_s": {"rev-vdW-DF2": [0.5, 2.6, 4.1], "r²SCAN+rVV10": [-0.6, 1.7, 3.3], "optB88-vdW": [0.0, 2.2, 3.8], "RPBE": [0.2, 2.4, 3.9], "range": [1.1, 0.9, 0.8], "range_without_RPBE": [1.1, 0.9, 0.8]}}}, "in_rev-vdW-DF2": {"apart": {"CH2CO*": "C to 1 Rh; C to 3 Rh; O to 1 Rh", "O*": "O to 3 Rh", "CHCO*": "C to 2 Rh; C to 1 Rh", "OH*": "O to 3 Rh"}, "along_the_path": {"before": {"eV_against_the_top_on_the_structures_mesh": -1.13, "parting_C1–H3_Å": 1.1, "forming_H3–O6_Å": 3.41, "bonded": "C to 1 Rh (×2); O to 3 Rh"}, "top": {"eV_against_the_top_on_the_structures_mesh": 0.0, "parting_C1–H3_Å": 1.44, "forming_H3–O6_Å": 1.32, "bonded": "C to 2 Rh; H to 1 Rh; C to 1 Rh; O to 3 Rh"}, "after": {"eV_against_the_top_on_the_structures_mesh": -1.15, "parting_C1–H3_Å": 2.94, "forming_H3–O6_Å": 0.98, "bonded": "C to 2 Rh; C to 1 Rh; O to 2 Rh"}}, "at_the_top": {"bonds_to_the_slab_Å": {"C1–Rh(s)": [2.13, 2.19], "H3–Rh(s)": [1.91], "C4–Rh(s)": [2.03], "O6–Rh(s)": [2.02, 2.11, 2.19]}, "own_bonds_Å": {"C1–H2": 1.1, "C1–C4": 1.46, "C4–O5": 1.2}, "bader_charge_e": -0.92, "bader_charges_e": {"C1": -0.35, "H2": 0.09, "H3": 0.38, "C4": 0.86, "O5": -1.04, "O6": -0.84}, "work_function_eV": {"clean": 5.43, "with_it": 5.65}, "d_band_centre_of_the_bonded_atoms_when_clean_eV": -1.77, "largest_move_of_a_slab_atom_Å": 0.11, "wavenumbers_cm-1": "1590i 60 144 222 235 296 315 399 446 492 597 733 900 986 1060 1304 1694 2965", "structure_Å": "C1 0.00 0.00 1.75; H2 0.53 -0.53 2.55; H3 0.49 1.35 1.84; C4 -1.40 0.33 1.95; O5 -2.16 0.28 2.89; O6 0.80 2.57 1.42; Rh(s) -0.46 -1.38 0.10; Rh(s) 0.91 0.88 0.04; Rh(s) -1.90 0.96 0.08; Rh(s) -0.51 3.31 0.08; Rh(s) 2.24 3.30 0.06"}}, "run_times": ["a search for a fragment's poses with the learned potential PET-MAD (69 atoms): 134 s on 16 vCPUs (AMD EPYC).", "a search for a step's saddles with the learned potential PET-MAD (70 atoms): 607 s on 16 vCPUs (AMD EPYC).", "rev-vdW-DF2 search for a saddle and its ends in our DFT code, with the learned potential PET-MAD choosing the steps, 2 runs (70 atoms): 517 to 761 s each on 16 vCPUs (AMD EPYC).", "rev-vdW-DF2 relaxation of a slab in our DFT code (64 atoms): 27 s on 16 vCPUs (AMD EPYC).", "rev-vdW-DF2 single point on a slab in our DFT code, with a search for lower electronic states, 3 runs (64 to 70 atoms): 21 to 254 s each on 16 vCPUs (AMD EPYC).", "r²SCAN+rVV10 single point on a slab in our DFT code, with a search for lower electronic states, 2 runs (64 to 70 atoms): 103 to 133 s each on 16 vCPUs (AMD EPYC).", "optB88-vdW single point on a slab in our DFT code, with a search for lower electronic states, 2 runs (64 to 70 atoms): 41 to 43 s each on 16 vCPUs (AMD EPYC).", "RPBE single point on a slab in our DFT code, with a search for lower electronic states, 2 runs (64 to 70 atoms): 26 to 33 s each on 16 vCPUs (AMD EPYC).", "searches for saddles and their ends with a learned potential, and not DFT (70 atoms): 11 s on one shared H100.", "rev-vdW-DF2 force constants of an adsorbate by finite differences in our DFT code (70 atoms): 485 s on 16 vCPUs (AMD EPYC)."]}